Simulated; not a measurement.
{"formula": "Hf3Zr3RhBi2", "space_group": "P-62m", "property": "Bader charges", "method": {"name": "r²SCAN, with Bader's analysis of the density", "program": "our DFT code", "known_error": "In our tests on over 100 crystals, our DFT code's and VASP's mean charges of an element differed by 0.01 e in the median, and by about 0.3 e at most, in perchlorates, where our DFT code's match a calculation with all the electrons."}, "notes": ["A Bader charge is not an oxidation state: in a salt it's usually smaller, and in an alloy it also counts how the atoms share the space.", "Our own script averages the atoms' charges, and gives any maximum of the density on a bond between two like atoms of a non-metal or metalloid to those atoms.", "Electrons between the atoms, as in an electride, count as an atom's unless the density has a maximum there.", "The values leave out spin–orbit coupling."], "values": {"mean_charges_e": {"Hf": 0.99, "Zr": 1.0, "Rh": -2.61, "Bi": -1.69}, "mean_basin_volumes_Å3": {"Hf": 18.3, "Zr": 18.4, "Rh": 26.3, "Bi": 31.6}}, "structure": {"cell": {"a": 7.928, "c": 3.67}, "sites": [["Hf", "3f", 0.2417, 0, 0], ["Zr", "3g", 0.6009, 0, 0.5], ["Rh", "1b", 0, 0, 0.5], ["Bi", "2c", "1/3", "2/3", 0]], "relaxed_in": "r²SCAN", "starting_structure": "a calculated one from the Open Quantum Materials Database"}, "ground_state": {"method": "r²SCAN", "program": "our DFT code", "energy_above_hull_meV_per_atom": 0, "magnetic_order": "none"}, "run_times": {"this_property": ["Our DFT code, r²SCAN single point with Bader charges (9 atoms, 686 k-points): 70 s on 4 vCPUs (AMD EPYC)."]}}